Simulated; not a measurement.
{"formula": "Fe2CrBr8", "space_group": "Cm", "property": "effective masses", "method": {"name": "r²SCAN+U+rVV10 without spin–orbit coupling or phonons, as the bare bands' conductivity masses, averaged over each edge's carriers at 300 K", "program": "The DFT code and BoltzTraP2 26.3.1"}, "notes": ["A carrier's mass is the harmonic mean over directions.", "The distance to the next band is the least at one k-point, among the states within 0.1 eV of the edge.", "The moments are held in their order, which a real crystal may have lost at 300 K. Another order, even of nearly the same energy, can halve or double a heavy mass.", "Values are capped at 50 mₑ. A heavier mass is only rough, and the interpolation's noise can make it far too light.", "These masses can depend strongly on the U, and with the same U two codes differed by a quarter in one of our tests. Real carriers in such a crystal may hop as small polarons, which are left out.", "The remaining notes are on the crystal's structure and ground state.", "In our tests on five chlorides and bromides, the gap in r²SCAN with a U was up to 1.5 eV too narrow.", "r²SCAN+U+rVV10 can choose the wrong magnetic order, or give one to a crystal that really has none.", "With a U, an order of the d orbitals can distort a crystal far more than it really does."], "caution": "Some of these results are doubtful; see the notes after them.", "structure": {"cell": {"a": 13.525, "b": 7.598, "c": 6.271, "beta": 90.87}, "sites": [["Fe", "2a", 0, 0, 0], ["Fe", "2a", 0.3347, 0, 0.1891], ["Cr", "2a", 0.164, 0, 0.5899], ["Br", "2a", 0.3238, 0, 0.7984], ["Br", "2a", 0.5012, 0, 0.2956], ["Br", "2a", 0.8367, 0, 0.8998], ["Br", "2a", 0.9979, 0, 0.3806], ["Br", "4b", 0.0886, 0.2352, 0.8324], ["Br", "4b", 0.2329, 0.2344, 0.3599]], "relaxed_in": "r²SCAN+U+rVV10 (U = 2.5 eV on Fe and 1 eV on Cr)", "starting_structure": "a calculated one from the Alexandria database"}, "values": {"electron_mass_mₑ": "over 50", "electron_masses_by_direction_mₑ": {"along b": 36, "along c": 48, "along a": "over 50"}, "electron_density_of_states_mass_mₑ": 17, "effective_density_of_conduction_states_at_300_K_per_cm3": 1.8e+21, "distance_to_the_next_conduction_band_of_its_spin_eV": 0.0, "hole_mass_mₑ": 19, "hole_masses_by_direction_mₑ": {"along c": 7.2, "along b": "over 50", "along a": "over 50"}, "hole_density_of_states_mass_mₑ": 10, "effective_density_of_valence_states_at_300_K_per_cm3": 8.4e+20, "distance_to_the_next_valence_band_of_its_spin_eV": 0.09}, "ground_state": {"method": "r²SCAN+U+rVV10", "program": "dft", "energy_above_hull_meV_per_atom": 100, "magnetic_order": "antiferromagnetic"}, "notes_on_the_results": {"notes": ["Electrons: 35.8 mₑ along b, 47.8 along c and 1300 along a, with a harmonic mean of 60. Their density-of-states mass, with all bands and valleys, is 17.0 mₑ. At the edge's own wavevector, the next band of its spin lies 0.11 eV higher. Among the states within 0.1 eV of the edge, that vertical distance falls to zero.", "Holes: 7.19 mₑ along c, 69 along b and 2700 along a, with a harmonic mean of 19.5. Their density-of-states mass, with all bands and valleys, is 10.4 mₑ. At the edge's own wavevector, the next band of its spin lies 0.52 eV lower. Among the states within 0.1 eV of the edge, that vertical distance falls to about 0.09 eV.", "The magnetic cell is twice as large as the crystal's primitive cell. That folds the bands, so the next band can be the same one, brought from another wavevector.", "The remaining notes are on the crystal's structure and ground state.", "The crystal's relaxation began in space group C2/m with 11 atoms in the primitive cell, and didn't keep that symmetry."], "on_the_method": {"known_error": "We have no test on magnets or on bands as narrow as its electrons' and holes', whose masses depend strongly on the functional and the U, and whose real carriers often hop as small polarons."}}, "run_times": {"this_property": ["r²SCAN+U+rVV10 single point with band energies, 6 runs (22 atoms, 64 k-points, spin-polarised): from 53 s (bands at 1 k-point) to 2.1 min (bands at 320 k-points) on 16 vCPUs, summing to 8.3 min.", "BoltzTraP2, band interpolation and Boltzmann transport (22 atoms, 18 bands, 194 irreducible k-points): 5 s on 4 vCPUs (AMD EPYC).", "Together these used 2.2 vCPU-hours."]}}